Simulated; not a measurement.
{"formula": "Cu2CdSiSeS3", "space_group": "Cm", "property": "band gap under pressure", "method": {"name": "r²SCAN, from cells of slightly less and more volume with the shape and atoms relaxed, at 0 K", "program": "dft", "known_error": "In our tests of r²SCAN on nine mostly stiff crystals without moments, the gap's dE/d ln V was on average 1.0 eV from the measured one and its dE/dP 7 meV per GPa, though a soft crystal's error per GPa can be many times that."}, "notes": ["The remaining notes are on the crystal's structure and ground state.", "r²SCAN puts Cu's and Ag's filled d levels too high, so such a compound's gap is typically 0.6 to 1.1 eV too narrow, and can close."], "values": {"gap_slope_with_pressure_meV_per_GPa": 56.8, "gap_slope_with_log_volume_eV": -4.4, "least_direct_gap_slope_with_log_volume_eV": -4.4, "hydrostatic_bulk_modulus_GPa": 77.4}, "structure": {"cell": {"a": 7.823, "b": 7.805, "c": 6.473, "beta": 126.49}, "sites": [["Cu", "4b", 0, 0.2357, 0], ["Cd", "2a", 0.4908, 0, 0.4784], ["Si", "2a", 0.9813, 0, 0.4806], ["Se", "2a", 0.3443, 0, 0.7537], ["S", "2a", 0.8945, 0, 0.7394], ["S", "4b", 0.3595, 0.2823, 0.2265]], "relaxed_in": "r²SCAN", "starting_structure": "a calculated one from the Open Quantum Materials Database"}, "ground_state": {"method": "r²SCAN", "program": "dft", "energy_above_hull_meV_per_atom": 14, "band_gap_eV": 1.24, "magnetic_order": "none"}, "notes_on_the_results": {"notes": ["With 2% less and more volume (steps of 0.02 in ln V), and the shape and atoms relaxed, the pressure changes by +1.62 and −1.47 GPa, which is a bulk modulus of 77.4 GPa. Each 1% of volume changes a by 0.28%, b by 0.29% and c by 0.37%, and the angles too.", "The r²SCAN gap changes by +89 meV when squeezed and by −87 meV when stretched, so dE/d ln V is −4.40 eV and dE/dP is 56.8 meV per GPa.", "The gap stays direct, so the least direct gap has nearly the same slope."]}, "run_times": {"this_property": ["r²SCAN relaxation in a fixed cell, 7 runs (8 atoms, 245 k-points): from 10 s (2 steps) to 28 s (5 steps) on 16 vCPUs (AMD EPYC), summing to 2.2 min.", "r²SCAN single point with band energies, 3 runs (8 atoms, 60 k-points, bands at 67 k-points): 18 to 20 s each on 4 vCPUs (AMD EPYC), summing to 56 s.", "Together these used 39 vCPU-minutes."]}}